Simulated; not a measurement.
{"formula": "Sr2NiPd3Sb4", "space_group": "P-4m2", "property": "Bader charges", "method": {"name": "r²SCAN, with Bader's analysis of the density", "program": "our DFT code", "known_error": "In our tests on over 100 crystals, our DFT code's and VASP's mean charges of an element differed by 0.01 e in the median, and by about 0.3 e at most, in perchlorates, where our DFT code's match a calculation with all the electrons."}, "notes": ["Sites are numbered by element in the order of the structure's list, and are given only where an element's atoms differ by 0.05 e or more.", "A Bader charge is not an oxidation state: in a salt it's usually smaller, and in an alloy it also counts how the atoms share the space.", "Our own script averages the atoms' charges, and gives any maximum of the density on a bond between two like atoms of a non-metal or metalloid to those atoms.", "Electrons between the atoms, as in an electride, count as an atom's unless the density has a maximum there.", "The values leave out spin–orbit coupling."], "structure": {"cell": {"a": 4.618, "c": 10.748}, "sites": [["Sr", "2g", 0, 0.5, 0.2389], ["Ni", "1a", 0, 0, 0], ["Pd", "1b", 0.5, 0.5, 0], ["Pd", "2g", 0, 0.5, 0.6328], ["Sb", "1c", 0.5, 0.5, 0.5], ["Sb", "1d", 0, 0, 0.5], ["Sb", "2g", 0, 0.5, 0.8804]], "relaxed_in": "r²SCAN", "starting_structure": "a calculated one from the Alexandria database"}, "values": {"mean_charges_e": {"Sr": 1.43, "Ni": -0.21, "Pd": -0.71, "Sb": -0.13}, "charges_of_unlike_sites_e": {"Pd1": -0.64, "Pd2": -0.74, "Sb1": 0.01, "Sb2": 0.01, "Sb3": -0.27}, "mean_basin_volumes_Å3": {"Sr": 19.4, "Ni": 17.0, "Pd": 22.5, "Sb": 26.4}}, "ground_state": {"method": "r²SCAN", "program": "our DFT code", "energy_above_hull_meV_per_atom": 26, "magnetic_order": "none"}, "run_times": {"this_property": ["Our DFT code, r²SCAN single point with Bader charges (10 atoms, 384 k-points): 47 s on 4 vCPUs (AMD EPYC)."]}}